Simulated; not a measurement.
{"formula": "Na3HO", "space_group": "P2_1/m", "property": "relaxed structure and formation energy", "method": {"name": "r²SCAN", "program": "dft", "known_error": "On compounds other than oxides and halides in our tests, it missed measured formation enthalpies by 0.06 eV per atom and volumes by 1.6% on average. Its competing phases and elements may have used any of our builds. Put on one zero, their energies agreed within 0.13 meV per atom in nine of ten, but about one magnetic run in fifty ended in another state."}, "notes": ["A learned potential took the relaxation's first steps, and DFT finished it. No distortion of lower symmetry was looked for, except any that an order of spins or orbitals brings, so the crystal may be unstable against one.", "The hull is built from a list of measured and predicted phases of these elements, in the same method. Most of those were relaxed by a learned potential and then loosely by DFT, which in a few left the potential's cell as it was.", "The formation energy leaves out zero-point energy, which matters with so much hydrogen.", "A label such as Na1 counts that element's sites, in the structure's order.", "The formation energy is relative to bcc Na, O₂ molecules and H₂ molecules.", "Our list of phases has no other structure of this formula, so none was compared.", "The gap in r²SCAN is typically 20 to 30% too narrow, by our tests."], "values": {"formation_energy_eV_per_atom": -0.86, "energy_above_hull_meV_per_atom": 69, "cohesive_energy_eV_per_atom": 2.54, "band_gap_eV": 2.67, "gap_is_direct": false, "least_direct_gap_eV": 2.68, "density_g_per_cm3": 2.01, "volume_Å3_per_atom": 14.21, "magnetic_order": "none", "dimensions_of_bonding": 3, "is_polar": false, "nearest_neighbours_Å": {"Na–H": 2.24, "Na–O": 2.32}, "neighbours": {"Na1": "1 H at 2.24 Å and 3 O (2 at 2.32 and 1 at 2.47 Å) [NaHO₃, with angles of 87, 93, 109 and 128°]", "Na2": "3 O (2 at 2.37 and 1 at 2.43 Å) and 2 H at 2.51 Å [NaO₃H₂ square pyramid]", "Na3": "3 H (1 at 2.34 and 2 at 2.41 Å) and 2 O at 2.46 Å (O–Na–O 86°) [NaH₃O₂ square pyramid]", "O": "8 Na at 2.32 to 2.47 Å", "H": "6 Na at 2.24 to 2.51 Å"}, "shortest_distances_of_other_pairs_Å": {"Na–Na": 2.61}, "lowest_mixture_of_other_formulas": [{"formula": "Na2O", "space_group": "Fm-3m", "share_of_atoms": 0.6, "formation_energy_eV_per_atom": -1.356, "structure_is_from": "the Materials Project"}, {"formula": "NaH", "space_group": "Fm-3m", "share_of_atoms": 0.4, "formation_energy_eV_per_atom": -0.288, "structure_is_from": "the Materials Project"}], "energy_above_that_mixture_meV_per_atom": 69}, "structure": {"cell": {"a": 6.352, "b": 3.361, "c": 6.674, "beta": 94.36}, "sites": [["Na", "2e", 0.0126, 0.25, 0.1659], ["Na", "2e", 0.6215, 0.25, 0.8978], ["Na", "2e", 0.6787, 0.25, 0.3716], ["O", "2e", 0.2386, 0.25, 0.8806], ["H", "2e", 0.3104, 0.25, 0.3681]], "relaxed_in": "r²SCAN", "before_relaxation": {"source": "a calculated one from the Alexandria database", "space_group": "P2_1/m", "cell": {"a": 6.47, "b": 3.406, "c": 6.751, "beta": 95.13}, "sites": [["Na", "2e", 0.0129, 0.25, 0.1693], ["Na", "2e", 0.6222, 0.25, 0.8987], ["Na", "2e", 0.6776, 0.25, 0.3752], ["O", "2e", 0.2376, 0.25, 0.8778], ["H", "2e", 0.3129, 0.25, 0.3667]]}}, "notes_on_the_results": {"notes": ["Through its 3 O and 1 H, Na1 shares edges with 6 Na, and corners with 14 Na (Na–O/H–Na 93 to 145°). Through its 3 O and 2 H, Na2 shares edges with 11 Na, and corners with 9 Na (Na–O/H–Na 127 to 168°). Through its 2 O and 3 H, Na3 shares edges with 9 Na, and corners with 11 Na (Na–H/O–Na 114 to 168°).", "No moments survive from a start with parallel spins.", "The band gap is indirect, from Γ to a point near k = (0.29, 0, −0.4). The least direct gap lies at a point near k = (0.29, 0, −0.4). Here k is in the reciprocal axes of the conventional cell."]}, "run_times": {"relaxation_and_ground_state": ["The learned potential PET-MAD, first guess at the structure, which DFT may not use (10 atoms): 14 s on 4 vCPUs (AMD EPYC).", "r²SCAN single point, 2 runs (10 atoms): 10 s (270 k-points) and 14 s (72 k-points, spin-polarised) on 4 vCPUs (Intel Xeon).", "r²SCAN relaxation (10 atoms, 72 k-points, 5 steps): 9 s on 4 vCPUs (Intel Xeon).", "r²SCAN single point with band energies (10 atoms, 72 k-points, bands at 147 k-points): 5 s on 16 vCPUs (Intel Xeon).", "r²SCAN single point with band energies, 2 runs (10 atoms, 72 k-points): 8 s (bands at 45 k-points) and 12 s (bands at 55 k-points) on 4 vCPUs (Intel Xeon).", "Together these used 5.8 vCPU-minutes."]}}